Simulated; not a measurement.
{"formula": "AlCr4S8", "space_group": "F-43m", "property": "electric field gradients and quadrupole couplings", "method": {"name": "r²SCAN", "program": "dft", "known_error": "In our tests on 74 crystals, none a known magnet or with a U, 83 quadrupole couplings lay typically 10% from the measured ones, but small ones can be far off, and in four salts with nearly degenerate d orbitals Fe's Mössbauer splittings were mostly 1.6 to 3 times too large."}, "notes": ["The gradients are for atoms at rest. Vzz is the tensor's principal value of largest size. A coupling is the size of eQVzz/h, for the isotope's tabulated quadrupole moment Q (Stone, IAEA, INDC(NDS)-0833, 2021). A site's number counts its element's sites in the structure's order.", "The gradients are those of the magnetic state, whose order, uneven filling of the orbitals or slight distortion can give a site a gradient or an asymmetry that the structure's symmetry forbids. Where it makes a site's atoms differ, the largest is given. An NQR line leaves out the hyperfine field of that order, which would split it.", "The remaining notes are on the crystal's structure and ground state.", "Without a U, r²SCAN can turn an insulating sulfide or selenide with moments into a metal, as r²SCAN did GaV₄S₈ in our tests, though most such metals had no gap in HSE06 either.", "r²SCAN can give a metal moments that are too large, or that the real one lacks, and can choose the wrong order."], "caution": "Some of these results are doubtful; see the notes after them.", "structure": {"cell": {"a": 9.875}, "sites": [["Al", "4a", 0, 0, 0], ["Cr", "16e", 0.3823, 0.3823, 0.3823], ["S", "16e", 0.1329, 0.1329, 0.1329], ["S", "16e", 0.6188, 0.6188, 0.6188]], "relaxed_in": "r²SCAN", "starting_structure": "a calculated one from the Alexandria database"}, "values": {"sites": {"Al": {"Vzz_1e21_V_per_m2": 0.0}, "Cr": {"Vzz_1e21_V_per_m2": -0.31, "asymmetry": 0.0, "isotope": "53Cr", "quadrupole_coupling_size_MHz": 1.14, "highest_NQR_line_MHz": 0.569}, "S1": {"Vzz_1e21_V_per_m2": 4.11, "asymmetry": 0.0, "Vzz_axis": "along ⟨111⟩ (towards a neighbouring Al)", "isotope": "33S", "quadrupole_coupling_size_MHz": 6.9, "highest_NQR_line_MHz": 3.45}, "S2": {"Vzz_1e21_V_per_m2": -3.13, "asymmetry": 0.0, "Vzz_axis": "along ⟨111⟩", "isotope": "33S", "quadrupole_coupling_size_MHz": 5.25, "highest_NQR_line_MHz": 2.62}}}, "ground_state": {"method": "r²SCAN", "program": "dft", "energy_above_hull_meV_per_atom": 21, "magnetic_order": "ferromagnetic"}, "notes_on_the_results": {"notes": ["By Löwdin's projections, S1's p orbital along the axis of Vzz holds 1.50 electrons, and the two across it 1.62 each on average; S2's p orbital along the axis of Vzz holds 1.58 electrons, and the two across it 1.49 each on average. These counts move charge from anions to cations, so they compare only between sites with like neighbours, and to about 0.03 electron. In our tests an imbalance of under 0.2 electron followed the gradient poorly.", "At Cr, a coarser mesh of k-points may change the gradient by up to a quarter, or by 0.04 × 10²¹ V/m² where it is small.", "The remaining notes are on the crystal's structure and ground state.", "The ground state's Fermi level lies less than 0.1 eV below a gap of about 1.1 eV, with 1 hole between them for every 13 atoms."]}, "run_times": {"this_property": ["r²SCAN single point with electric field gradients (13 atoms, 9×9×9 k-mesh, spin-polarised): 18 s on 16 vCPUs (AMD EPYC).", "r²SCAN single point with electric field gradients (13 atoms, 7×7×7 k-mesh, spin-polarised): 55 s on 4 vCPUs (AMD EPYC).", "r²SCAN single point (13 atoms, 8×8×8 k-mesh, spin-polarised): 37 s on 16 vCPUs (AMD EPYC).", "Together these used 18 vCPU-minutes."]}}